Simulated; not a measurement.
{"formula": "Sr2ZnSbN", "space_group": "P2_1/m", "property": "effective masses", "method": {"name": "r²SCAN+rVV10 without spin–orbit coupling or phonons, as the bare bands' conductivity masses, averaged over each edge's carriers at 300 K", "program": "The DFT code and BoltzTraP2 26.3.1", "known_error": "In our tests against HSE06 with spin–orbit coupling, r²SCAN's mean masses were 8% off for the electrons of 12 semiconductors and 13% off for the holes of nine, which were mostly too light."}, "notes": ["A carrier's mass is the harmonic mean over directions.", "The distance to the next band is the least at one k-point, among the states within 0.1 eV of the edge.", "Spin–orbit coupling on its heavy atoms can change the masses markedly.", "Coordinates of k are in the reciprocal axes of the conventional cell.", "The remaining notes are on the crystal's structure and ground state.", "Without spin–orbit coupling, a narrow gap in r²SCAN+rVV10 of a compound of Sb, Te, Hg or Tl can be too wide as well as too narrow."], "values": {"electron_mass_mₑ": 0.75, "electron_masses_by_direction_mₑ": {"along b": 0.57, "at 23° from the normal to the bc plane": 0.64, "at 23° from c": 1.5}, "electron_density_of_states_mass_mₑ": 2.1, "effective_density_of_conduction_states_at_300_K_per_cm3": 7.6e+19, "conduction_bottom_at": "near k = (0.32, 0.5, −0.24)", "distance_to_the_next_conduction_band_eV": 0.0, "hole_mass_mₑ": 0.24, "hole_masses_by_direction_mₑ": {"along b": 0.095, "at 5° from c": 0.88, "at 5° from the normal to the bc plane": 1.5}, "hole_density_of_states_mass_mₑ": 0.47, "effective_density_of_valence_states_at_300_K_per_cm3": 8.1e+18, "valence_top_at": "Γ", "distance_to_the_next_valence_band_eV": 0.59}, "structure": {"cell": {"a": 7.07, "b": 4.183, "c": 8.773, "beta": 108.41}, "sites": [["Sr", "2e", 0.1887, 0.25, 0.3686], ["Sr", "2e", 0.1959, 0.25, 0.9686], ["Zn", "2e", 0.5505, 0.25, 0.7585], ["Sb", "2e", 0.6801, 0.25, 0.3012], ["N", "2e", 0.8326, 0.25, 0.8318]], "relaxed_in": "r²SCAN+rVV10", "starting_structure": "a calculated one from the Alexandria database"}, "ground_state": {"method": "r²SCAN+rVV10", "program": "dft", "energy_above_hull_meV_per_atom": 0, "magnetic_order": "none"}, "notes_on_the_results": {"notes": ["Two bands meet at the conduction bottom."]}, "run_times": {"this_property": ["r²SCAN+rVV10 single point with band energies, 6 runs (10 atoms, 96 k-points): from 11 s (bands at 63 k-points) to 31 s (bands at 281 k-points) on 16 vCPUs, summing to 2.3 min.", "r²SCAN+rVV10 single point with band energies (10 atoms, 96 k-points, bands at 1 k-point): 27 s on 4 vCPUs (Intel Xeon).", "BoltzTraP2, band interpolation and Boltzmann transport (10 atoms, 4 bands, 725 irreducible k-points): 26 s on 4 vCPUs (AMD EPYC).", "Together these used 41 vCPU-minutes."]}}